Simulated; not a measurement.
{"formula": "La3GaO6", "space_group": "Cmc2_1", "property": "electric field gradients and quadrupole couplings", "method": {"name": "r²SCAN", "program": "dft", "known_error": "In our tests on 74 crystals, 83 quadrupole couplings of various elements lay typically 10% from the measured ones, and within 25% four times in five, though small ones can be far off."}, "notes": ["The gradients are for atoms at rest. Vzz is the tensor's principal value of largest size. A coupling is the size of eQVzz/h, for the isotope's tabulated quadrupole moment Q (Stone, IAEA, INDC(NDS)-0833, 2021). A site's number counts its element's sites in the structure's order.", "The remaining notes are on the crystal's structure and ground state.", "The gap in r²SCAN is typically 20 to 30% too narrow, by our tests."], "values": {"sites": {"La1": {"Vzz_1e21_V_per_m2": -5.07, "asymmetry": 0.79, "isotope": "139La", "quadrupole_coupling_size_MHz": 25.2, "highest_NQR_line_MHz": 5.05}, "La2": {"Vzz_1e21_V_per_m2": -11.4, "asymmetry": 0.75, "isotope": "139La", "quadrupole_coupling_size_MHz": 56.7, "highest_NQR_line_MHz": 11.4}, "Ga": {"Vzz_1e21_V_per_m2": -3.79, "asymmetry": 0.66, "Vzz_axis": "towards a neighbouring O", "isotope": "69Ga", "quadrupole_coupling_size_MHz": 15.7, "highest_NQR_line_MHz": 8.38}, "O1": {"Vzz_1e21_V_per_m2": 7.34, "asymmetry": 0.02, "isotope": "17O", "quadrupole_coupling_size_MHz": 4.55, "highest_NQR_line_MHz": 1.36}, "O2": {"Vzz_1e21_V_per_m2": 4.93, "asymmetry": 0.16, "isotope": "17O", "quadrupole_coupling_size_MHz": 3.05, "highest_NQR_line_MHz": 0.911}, "O3": {"Vzz_1e21_V_per_m2": 5.09, "asymmetry": 0.11, "isotope": "17O", "quadrupole_coupling_size_MHz": 3.15, "highest_NQR_line_MHz": 0.942}, "O4": {"Vzz_1e21_V_per_m2": -0.99, "asymmetry": 0.58, "isotope": "17O", "quadrupole_coupling_size_MHz": 0.614, "highest_NQR_line_MHz": 0.174}}}, "structure": {"cell": {"a": 9.403, "b": 11.829, "c": 5.684}, "sites": [["La", "4a", 0, 0.1053, 0], ["La", "8b", 0.1937, 0.3929, 0.0375], ["Ga", "4a", 0, 0.3085, 0.5751], ["O", "4a", 0, 0.286, 0.2537], ["O", "4a", 0, 0.4547, 0.6992], ["O", "8b", 0.1516, 0.2402, 0.7364], ["O", "8b", 0.159, 0.0114, 0.2719]], "relaxed_in": "r²SCAN", "starting_structure": "a calculated one from the Materials Project"}, "ground_state": {"method": "r²SCAN", "program": "dft", "energy_above_hull_meV_per_atom": 0, "magnetic_order": "none"}, "notes_on_the_results": {"notes": ["By Löwdin's projections, Ga's p orbital along the axis of Vzz holds 0.48 electrons, and the two across it 0.45 each on average. These counts move charge from anions to cations, so they compare only between sites with like neighbours, and to about 0.03 electron. So small an imbalance says little about the gradient."]}, "run_times": {"this_property": ["r²SCAN single point with electric field gradients (20 atoms, 120 k-points): 50 s on 4 vCPUs (AMD EPYC).", "r²SCAN single point (20 atoms, 120 k-points): 90 s on 4 vCPUs (Intel Xeon).", "Together these used 9.3 vCPU-minutes."]}}